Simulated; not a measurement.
{"formula": "Na2EuF6", "space_group": "Amm2", "property": "effective masses", "method": {"name": "r²SCAN without spin–orbit coupling or phonons, as the bare bands' conductivity masses, averaged over each edge's carriers at 300 K", "program": "The DFT code and BoltzTraP2 26.3.1", "known_error": "Our tests don't cover masses that fail their checks, or that are from a gap under 0.1 eV."}, "notes": ["Carrier masses, by BoltzTraP2 on the DFT code's bands in r²SCAN without spin–orbit coupling, whose gap is 0.06 eV. They are averaged over the carriers in all of a band edge's valleys at 300 K, with one relaxation time. Below, k is in the reciprocal axes of the conventional cell. The figures in these notes are only a guide, and aren't given as values.", "The remaining notes are on the crystal's structure and ground state.", "r²SCAN puts Eu's filled 4f levels too high, which narrows the gap of a compound of divalent Eu or closes it, and its volume can be 5% too small. It also binds trivalent Eu too weakly, by about 0.6 eV for each Eu atom beyond its usual error, in our test against measurement.", "Beside the open 4f shell of trivalent Ce, Eu or Yb, the gap in r²SCAN usually opens at the 4f levels, and was 4 to 8 times too narrow in our tests on five oxides.", "r²SCAN can choose the wrong magnetic order, or give one to a crystal that really has none."], "caution": "Some of these results are doubtful; see the notes after them.", "values": {"electron_mass_mₑ": null, "hole_mass_mₑ": null}, "structure": {"cell": {"a": 3.6, "b": 10.256, "c": 5.932}, "sites": [["Na", "4d", 0, 0.1669, 0], ["Eu", "2b", 0.5, 0, 0.4993], ["F", "2a", 0, 0, 0.7513], ["F", "2b", 0.5, 0, 0.1245], ["F", "4d", 0, 0.125, 0.3728], ["F", "4e", 0.5, 0.196, 0.6665]], "relaxed_in": "r²SCAN", "starting_structure": "a guess, made by putting other elements into another crystal's structure, and relaxing or resizing it with learned potentials"}, "ground_state": {"method": "r²SCAN", "program": "dft", "energy_above_hull_meV_per_atom": 38, "magnetic_order": "ferromagnetic"}, "notes_on_the_results": {"notes": ["Electrons, whose edge lies at Γ: 8.60 mₑ along b, 13.8 along c and 22.9 along a, with a harmonic mean of 12.9. Their density-of-states mass, that of one band with both spins which would hold as many carriers as all their valleys do, is 6.21 mₑ. At the edge's own wavevector, the next band of its spin lies 0.13 eV higher. Among the states within 0.1 eV of the edge, that vertical distance falls to about 0.08 eV. The other spin's edge lies about 3.99 eV higher.", "Holes, whose edge lies at a point near k = (0.37, 0.44, 0.52): 8.16 mₑ along c, 9.26 along a and 35.1 along b, with a harmonic mean of 11.6. Their density-of-states mass, that of one band with both spins which would hold as many carriers as all their valleys do, is 13.8 mₑ. At the edge's own wavevector, the next band of its spin lies 0.15 eV lower. Among the states within 0.1 eV of the edge, that vertical distance falls to zero. The other spin's edge lies about 0.19 eV lower.", "With a gap under 0.1 eV the masses are unsure, since a slight error in the levels could close it, or change a light mass greatly.", "The remaining notes are on the crystal's structure and ground state.", "The crystal's relaxation began in space group P321 with 9 atoms in the primitive cell, and didn't keep that symmetry.", "Its Eu has a moment of about 6 μB, which marks it as trivalent, or nearly so. The real trivalent ion has no moment in its ground state, since its orbital moment, which is left out here, cancels its spin. r²SCAN also puts its one empty majority-spin 4f level at or just above the Fermi level, which closes any real gap or makes it far too narrow."]}, "run_times": {"this_property": ["r²SCAN single point with band energies, 6 runs (9 atoms, 840 k-points, spin-polarised): from 31 s (bands at 47 k-points) to 56 s (bands at 320 k-points) on 16 vCPUs (Intel Xeon), summing to 4.0 min.", "BoltzTraP2, band interpolation and Boltzmann transport (9 atoms, 12 bands, 449 irreducible k-points): 12 s on 4 vCPUs (AMD EPYC).", "Together these used 65 vCPU-minutes."]}}